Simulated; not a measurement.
{"formula": "VRh", "space_group": "Cmmm", "property": "optical response and colour of a metal", "method": {"name": "r²SCAN", "program": "dft", "known_error": "In our tests on 21 metals, its reflectance near 633 nm missed the measured one by 4 percentage points in the median, but by 19 to 28 in copper, TiN and AuAl₂, and in an earlier test by 38 in VN."}, "notes": ["The spectrum is that of independent particles, without local fields or spin–orbit coupling. The free electrons' damping isn't calculated, but taken as 0.1 eV. The transitions between bands are smeared by 0.1 eV, and their lifetimes, which would smooth peaks and dips, are left out.", "A reflectance is a flat surface's at normal incidence, and the colour is that of its mirror reflection in daylight. They and ε are means over polarisations. The film is free-standing and has that mean ε, and the sunlight is AM1.5G. The sphere is far smaller than the wavelength, and a value for a range is a mean over photon energy. The dip is the lowest clear local minimum from 390 to 750 nm, and its place is only rough.", "These are the figures of the magnetic order that is given, and can change much with that order. The plasma energy and colour can be far off if the moments are false.", "The lowest plasmon is taken as the first energy at which ε₁ rises through zero with an ε₂ under 2, or under 5 if that zero is sharp. The strongest peak of energy loss can lie far higher. Over 8 eV ε₁ often grazes zero, so the plasmon can be many eV wide, and another zero could have counted. Its energy hasn't been tested against measurement."], "caution": "The crystal's structure or ground state is in some doubt; see the notes after the results.", "structure": {"cell": {"a": 5.744, "b": 6.7, "c": 2.793}, "sites": [["V", "4g", 0.2054, 0, 0], ["Rh", "4j", 0, 0.2836, 0.5]], "relaxed_in": "r²SCAN", "starting_structure": "a calculated one from the Materials Project"}, "values": {"unscreened_plasma_energy_of_free_electrons_eV": 3.53, "least_unscreened_plasma_energy_over_polarisations_eV": 2.99, "polarisation_of_plasmon_and_onset": "along c", "lowest_plasmon_eV": 10.65, "interband_onset_eV": null, "reflectance_percent": {"450 nm": 62, "550 nm": 61, "633 nm": 63, "650 nm": 63}, "permittivity_at_633_nm": {"ε1": 7.2, "ε2": 40}, "dip_in_reflectance": {"wavelength_nm": 520, "reflectance_percent": 60}, "interband_ε2": {"0.5 eV": 31, "0.75 eV": 46, "1 eV": 56, "1.25 eV": 47, "1.5 eV": 45, "2 eV": 39, "3 eV": 33, "5 eV": 11}, "colour_CIELAB": {"L*": 82, "a*": 2, "b*": -1, "C*": 2}, "sunlight_absorbed_by_an_opaque_piece_percent": 37, "daylight_through_a_10_nm_film_percent": 11, "width_of_hyperbolic_range_eV": 0.0, "absorption_of_a_small_sphere_in_water_um2_per_um3": {"400 to 700 nm": 7.2, "700 to 1350 nm": 2.5}, "mean_interband_ε2_from_800_to_2500_nm": 47}, "ground_state": {"method": "r²SCAN", "program": "dft", "energy_above_hull_meV_per_atom": 0, "magnetic_order": "antiferromagnetic", "kind_of_order_is_decided_in_this_method": false}, "notes_on_the_results": {"notes": ["The free electrons' plasma energy is 3.53 eV (3.1 along a, 3.0 along b and 4.3 along c). The plasmon is given for light polarised along c, where the crystal conducts best. That polarisation's ε₁ first rises through zero at 0.47 eV, but with an ε₂ of 45 that is too damped to count as a plasmon. The lowest zero that is sharp, or has little loss, is the plasmon at 10.65 eV.", "Up to 8 eV, the mean ε₂ of the transitions between bands has a local peak of 59 at 1.0 eV. For light polarised along c, the ε₂ of the transitions between bands is already over 1 at 0.3 eV, the lowest energy that is looked at, so no onset is given. A clear window, in which it stays under 1 just above the plasmon, is looked for only where the plasmon lies under 5 eV.", "At 633 nm, by axis, ε is 17 + 50i along a, 9.4 + 34i along b and −5.0 + 36i along c. Depending on the polarisation, it reflects 64% along a, 59% along b and 65% along c, a contrast of 6 points.", "The absorption of a small sphere of it in water has no strong, clear peak between 0.5 and 5 eV, but rises to 38 μm² per μm³ by 5 eV. The sphere's plasmon needs ε₁ near −3.5 and a small ε₂.", "From 1.50 eV to 3.14 eV, ε₁ is negative for one polarisation and positive for another, and that is the widest of several such stretches. But to count as hyperbolic it has to be larger in size than ε₂ in both, and no such range is 0.05 eV wide. Within that stretch it comes nearest at 1.96 eV, where ε is 17 + 50i along a, 9.4 + 34i along b and −5.0 + 36i along c.", "The remaining notes are on the crystal's structure and ground state.", "The magnetic order is undecided, since the lowest states are too close to rank with confidence. DFT often gives a metal weak moments that the real one lacks, so this one's may not be real."]}, "run_times": {"this_property": ["r²SCAN single point with independent-particle optics (4 atoms, 4,000 k-points, 38 empty bands, spin-polarised): 7.2 min on 16 vCPUs (AMD EPYC)."]}}